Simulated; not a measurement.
{"formula": "KAgTe", "space_group": "P6_3/mmc", "property": "phonon spectrum", "method": {"name": "harmonic phonons by finite displacements in r²SCAN+rVV10", "program": "The DFT code for the forces and phonopy 4.13 for the interpolation, with our own scripts for the force constants and sums", "known_error": "In our tests of r²SCAN on insulators without moments, the highest optical frequency at Γ, without any longitudinal shift, was typically 1.3% from the measured one (91 crystals) and the entropy at 298 K 1.2% (62), with nine in ten within about 6 and 4%, but one soft polar mode was 30% too low."}, "notes": ["The force constants are from frozen waves at 4 distinct wavevectors, on a superlattice that is at least 9 Å across.", "The LO–TO splitting is from Born charges and ε∞ found by perturbation theory with r²SCAN.", "The optical frequencies at Γ are without the shift of the longitudinal modes.", "On a superlattice under 10 Å across the displacements may be off by 5% or more, since it has few of the long waves on which they rest.", "The sums over the modes are given whether or not the crystal survives to each temperature, and leave out anharmonicity and thermal expansion.", "An instability between the calculated wavevectors could be missed, as could a weak one to a uniform strain.", "The Debye temperature is that of a Debye spectrum with the same mean frequency, and can lie far from the usual one, which rests on the sound waves.", "The dispersion's lines are in the reciprocal axes of the conventional cell, and run from Γ up to the wave that doubles the primitive cell. A point with * is interpolated, which is least sure for the lowest branches, and can make a real mode imaginary. At ζ = 0 the longitudinal modes have their shift for that direction. On a superlattice under 10 Å across, a low mode with * can be off by half or more, as one was in our test of HfVGe.", "The values leave out spin–orbit coupling.", "The remaining notes are on the crystal's structure and ground state.", "r²SCAN+rVV10 puts Cu's and Ag's filled d levels too high, so such a compound's gap is typically 0.6 to 1.1 eV too narrow, and can close.", "With spin–orbit coupling a gap in r²SCAN+rVV10 is usually too narrow, so it needn't be nearer the real one than the gap without."], "structure": {"cell": {"a": 4.777, "c": 9.314}, "sites": [["K", "2a", 0, 0, 0], ["Ag", "2c", "1/3", "2/3", 0.25], ["Te", "2d", "1/3", "2/3", 0.75]], "relaxed_in": "r²SCAN+rVV10", "starting_structure": "a calculated one, made by putting other elements into a structure from the Materials Project or the Crystallography Open Database and relaxing it with the learned potential PET-OMat"}, "values": {"has_imaginary_modes": false, "highest_frequency_cm-1": 164, "optical_frequencies_at_gamma_cm-1": [42, 42, 45, 53, 69, 98, 98, 104, 104, 125, 141, 141, 142, 142, 148], "highest_longitudinal_frequency_at_gamma_cm-1": 160, "frequencies_at_zone_boundary_cm-1": {"A": [28, 28, 28, 28, 35, 35, 62, 62, 102, 102, 102, 102, 142, 142, 142, 142, 149, 149], "M": [29, 45, 46, 52, 57, 59, 94, 96, 101, 102, 112, 116, 119, 127, 141, 151, 151, 156], "L": [44, 44, 45, 45, 57, 57, 98, 98, 99, 99, 114, 114, 123, 123, 146, 146, 154, 154]}, "dispersion_cm-1": {"(ζ, 0, 0)": {"ζ = 0": [0, 0, 0, 42, 42, 45, 53, 69, 98, 98, 104, 108, 125, 141, 141, 142, 148, 160], "ζ = 1/8*": [18, 19, 39, 42, 44, 52, 53, 67, 98, 102, 102, 107, 124, 141, 142, 145, 147, 159], "ζ = 1/4*": [34, 35, 39, 44, 53, 63, 71, 72, 99, 100, 108, 110, 122, 134, 146, 147, 150, 157], "ζ = 3/8*": [32, 42, 45, 48, 54, 61, 90, 91, 97, 101, 116, 116, 119, 122, 147, 150, 152, 154], "ζ = 1/2": [29, 45, 46, 52, 57, 59, 94, 96, 101, 102, 112, 116, 119, 127, 141, 151, 151, 156]}, "(ζ, ζ, 0)": {"ζ = 0": [0, 0, 0, 42, 42, 45, 53, 69, 98, 98, 104, 108, 125, 141, 141, 142, 148, 160], "ζ = 1/6*": [38, 39, 41, 49, 52, 63, 75, 78, 99, 101, 109, 111, 120, 129, 147, 147, 152, 155], "ζ = 1/4*": [35, 46, 53, 55, 56, 61, 92, 93, 101, 106, 115, 117, 120, 120, 138, 142, 157, 161], "ζ = 1/3*": [39, 39, 58, 60, 60, 60, 96, 96, 112, 112, 113, 115, 117, 117, 135, 135, 157, 164], "ζ = 1/2": [29, 45, 46, 52, 57, 59, 94, 96, 101, 102, 112, 116, 119, 127, 141, 151, 151, 156]}, "(0, 0, ζ)": {"ζ = 0": [0, 0, 0, 42, 42, 45, 56, 69, 98, 98, 104, 104, 141, 141, 142, 142, 148, 150], "ζ = 1/8*": [8, 8, 10, 41, 41, 45, 57, 69, 98, 98, 104, 104, 141, 141, 142, 142, 148, 150], "ζ = 1/4*": [15, 15, 19, 38, 38, 43, 58, 67, 99, 99, 104, 104, 141, 141, 142, 142, 148, 150], "ζ = 3/8*": [22, 22, 28, 34, 34, 40, 59, 64, 100, 100, 103, 103, 141, 141, 142, 142, 149, 149], "ζ = 1/2": [28, 28, 28, 28, 35, 35, 62, 62, 102, 102, 102, 102, 142, 142, 142, 142, 149, 149]}}, "density_of_states": {"bin_width_cm-1": 10, "percent_of_modes": [0, 0, 1, 7, 11, 13, 4, 1, 2, 10, 9, 10, 7, 3, 11, 9, 1]}, "mean_frequency_cm-1": 96, "mean_frequency_by_element_cm-1": {"K": 111, "Ag": 82, "Te": 94}, "debye_temperature_of_the_mean_frequency_K": 183, "widest_gap_cm-1": 0, "zero_point_energy_meV_per_atom": 17.8, "vibrational_free_energy_meV_per_atom": {"50 K": 16, "100 K": 8, "200 K": -24, "298 K": -67, "600 K": -245, "1000 K": -541}, "vibrational_entropy_J_per_K_mol_atoms": {"50 K": 9.5, "100 K": 21.9, "200 K": 37.6, "298 K": 47.3, "600 K": 64.5, "1000 K": 77.2}, "isochoric_heat_capacity_J_per_K_mol_atoms": {"50 K": 14.0, "100 K": 21.0, "200 K": 23.8, "298 K": 24.4, "600 K": 24.8, "1000 K": 24.9}, "isochoric_specific_heat_at_298_K_J_per_g_K": 0.267, "mean_on_site_force_constant_N_per_m": {"K": 29, "Ag": 54, "Te": 84}, "rms_displacement_along_one_axis_at_298_K_Å": {"K": 0.145, "Ag": 0.145, "Te": 0.13}, "rms_displacement_along_one_axis_at_0_K_Å": {"K": 0.065, "Ag": 0.05, "Te": 0.044}, "rms_displacement_by_axis_at_298_K_Å": {"K": {"c": 0.136, "perpendicular to c": 0.15}, "Ag": {"c": 0.178, "perpendicular to c": 0.125}, "Te": {"c": 0.167, "perpendicular to c": 0.106}}}, "ground_state": {"method": "r²SCAN+rVV10", "program": "dft", "energy_above_hull_meV_per_atom": 0, "magnetic_order": "none"}, "notes_on_the_results": {"notes": ["The zone's boundary is listed only where a wave doubles the cell. The softest mode there has 48% of its kinetic energy on Te and 43% on Ag, and moves the atoms mostly perpendicular to c.", "The spectrum has no gap wider than 6 cm⁻¹."]}, "run_times": {"this_property": ["r²SCAN+rVV10 single point (6 atoms, 600 k-points): 36 s on 4 vCPUs (Intel Xeon).", "r²SCAN+rVV10 single point, 15 runs: from 28 s (6 atoms, 600 k-points) to 2.0 min (12 atoms, 300 k-points) on 16 vCPUs (Intel Xeon), summing to 14 min.", "r²SCAN DFPT permittivity and Born charges with their ground state (6 atoms, 196 k-points, further k-points of its own for the field's response): 32 s on 16 vCPUs (Intel Xeon).", "phonopy, phonon spectrum and thermal properties from given force constants (6 atoms): 2 s on 4 vCPUs (AMD EPYC).", "phonopy, phonon density of states from given force constants (6 atoms): 2 s on 4 vCPUs (AMD EPYC).", "phonopy, phonon dispersion from given force constants (6 atoms): 3 s on 4 vCPUs (AMD EPYC).", "Together these used 3.8 vCPU-hours."]}}